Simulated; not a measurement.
{"formula": "AgCdInS3", "space_group": "Cm", "property": "lattice thermal conductivity", "of": {"temperature_K": 300}, "method": {"name": "the phonons' Boltzmann equation with three-phonon, four-phonon and isotope scattering, and wave-like tunnelling between branches, on forces from r²SCAN+rVV10", "program": "The DFT code, phono3py 4.13 and FourPhonon 1.3, with our own scripts for the force constants", "known_error": "In our test of r²SCAN near 300 K on 44 crystals that are bonded in three dimensions, it lay typically 13% above single crystals' measured values and 50% above polycrystals', and one in ten was off by a factor of 2."}, "notes": ["The crystal is taken as perfectly ordered, and any mixing of its elements on one kind of site, as in a solid solution, would usually lower the conductivity, and greatly if their masses differ widely.", "The conductivity is a mean over directions, for the perfect lattice as it is at 0 K, whether or not that survives to this temperature.", "The force constants were fitted to the forces in 244 randomly displaced supercells, with Born charges found by perturbation theory with r²SCAN.", "The strongest bonds set the cubic forces' share, which says little of a loosely held atom.", "The carriers' medians are weighted by the heat that each mode carries, and that of the free path needn't be the product of the other two. These medians follow whichever modes still carry the heat, so more scattering can raise them.", "Branches are counted from the lowest at each wavevector.", "The phonons' mesh has 2,210 wavevectors, and a listed mode's share of the heat is that of all its equivalent wavevectors together. The modes nearest Γ also stand for the longer waves that the mesh misses, so their shares, and those of the lowest frequencies, depend on the mesh. The four-phonon rates are sampled at random, so the lifetime and share of a mode that is scattered mostly that way can be far off.", "Tunnelling between branches is in the conductivity, and is left out of the shares of the heat and of the medians.", "The grains' walls are taken to scatter every phonon. The values by axis within one grain have the bulk crystal's tunnelling.", "An element's sites are numbered in the order in which the structure lists them.", "Wavevectors q are in the reciprocal axes of the conventional cell.", "The remaining notes are on the crystal's structure and ground state.", "r²SCAN+rVV10 puts Cu's and Ag's filled d levels too high, so such a compound's gap is typically 0.6 to 1.1 eV too narrow, and can close."], "values": {"conductivity_W_per_m_K": 1.1, "conductivity_by_axis_W_per_m_K": {"a": 0.92, "b": 1.4, "c": 0.9}, "principal_conductivities_W_per_m_K": [0.87, 0.93, 1.4], "isotopically_pure_conductivity_W_per_m_K": 1.1, "conductivity_in_100_nm_grains_W_per_m_K": 0.85, "conductivity_by_axis_within_one_100_nm_grain_W_per_m_K": {"a": 0.68, "b": 1.2, "c": 0.62}, "frequency_below_which_heat_is_carried_in_100_nm_grains_cm-1": {"50%": 46, "90%": 116}, "percent_of_heat_by_the_lowest_three_branches_in_100_nm_grains": 43, "lattice_thermal_diffusivity_mm2_per_s": 0.69, "isochoric_heat_capacity_MJ_per_m3_K": 1.56, "heat_carriers": {"median_free_path_nm": 8.5, "median_speed_km_per_s": 1.6, "median_lifetime_ps": 6.0, "percent_of_heat_capacity_that_carries_half_the_heat": 1.6}, "frequency_below_which_heat_is_carried_cm-1": {"50%": 35, "90%": 108}, "percent_of_heat_by_frequency_cm-1": {"0 to 20": 32, "20 to 40": 22, "40 to 60": 19, "60 to 80": 9, "80 to 100": 5, "100 to 120": 5, "120 to 140": 2, "over 140": 5}, "percent_of_heat_by_branch": {"1": 17, "2": 26, "3": 10, "4": 10, "5": 6, "6": 9, "7 to 18": 21}, "modes_that_carry_the_most_heat": [{"branch": 2, "at": "q = (2/13, 0, −1/13)", "equivalent_wavevectors": 2, "frequency_cm-1": 9, "speed_km_per_s": 1.9, "lifetime_ps": 180, "percent_of_heat": 3.0}, {"branch": 2, "at": "q = (1/5, 0, 0)", "equivalent_wavevectors": 2, "frequency_cm-1": 12, "speed_km_per_s": 2.4, "lifetime_ps": 100, "percent_of_heat": 2.9}, {"branch": 1, "at": "q = (3/65, 0, 1/13)", "equivalent_wavevectors": 2, "frequency_cm-1": 8, "speed_km_per_s": 2.4, "lifetime_ps": 76, "percent_of_heat": 2.1}, {"branch": 2, "at": "q = (0, 1/17, 0)", "equivalent_wavevectors": 2, "frequency_cm-1": 11, "speed_km_per_s": 2.3, "lifetime_ps": 73, "percent_of_heat": 1.9}, {"branch": 3, "at": "q = (1/5, 0, 0)", "equivalent_wavevectors": 2, "frequency_cm-1": 22, "speed_km_per_s": 3.9, "lifetime_ps": 22, "percent_of_heat": 1.7}, {"branch": 2, "at": "q = (2/13, 1/17, −1/13)", "equivalent_wavevectors": 4, "frequency_cm-1": 13, "speed_km_per_s": 2.7, "lifetime_ps": 26, "percent_of_heat": 1.6}, {"branch": 1, "at": "q = (2/13, 0, −1/13)", "equivalent_wavevectors": 2, "frequency_cm-1": 9, "speed_km_per_s": 1.8, "lifetime_ps": 100, "percent_of_heat": 1.5}, {"branch": 2, "at": "q = (3/65, 0, 1/13)", "equivalent_wavevectors": 2, "frequency_cm-1": 9, "speed_km_per_s": 1.8, "lifetime_ps": 84, "percent_of_heat": 1.4}], "heat_capacity_weighted_anharmonic_linewidth_percent_of_frequency": 3.6, "that_linewidth_without_four_phonon_scattering_percent": 1.9, "cubic_forces_at_classical_thermal_displacements_percent_of_harmonic": 23, "four_phonon_percent_of_heat_carrying_phonons_scattering": 42, "tunnelling_percent_of_conductivity": 9}, "structure": {"cell": {"a": 13.647, "b": 4.076, "c": 5.87, "beta": 115.59}, "sites": [["Ag", "2a", 0, 0, 0], ["Cd", "2a", 0.3358, 0, 0.3373], ["In", "2a", 0.6627, 0, 0.6511], ["S", "2a", 0.167, 0, 0.9073], ["S", "2a", 0.5004, 0, 0.2547], ["S", "2a", 0.829, 0, 0.5848]], "relaxed_in": "r²SCAN+rVV10", "starting_structure": "a calculated one, made by putting other elements into a structure from the Materials Project or the Crystallography Open Database and relaxing it with the learned potential PET-OMat"}, "ground_state": {"method": "r²SCAN+rVV10", "program": "dft", "energy_above_hull_meV_per_atom": 20, "magnetic_order": "none"}, "notes_on_the_results": {"notes": ["The direction of the lowest principal value lies 17° from the normal to a and b.", "The conductivity would be 104% higher without four-phonon scattering, and 1% lower in the relaxation-time approximation. The rise without four-phonon scattering is more than those collisions' share suggests, partly since it rests on modes with little other scattering, which are sampled coarsely.", "Our own correction for the longest sound waves, which phono3py's mesh samples poorly, gives 10% of the conductivity.", "Tunnelling isn't calculated again for the mean values without four-phonon scattering, with one isotope of each element and in grains, but is held at 0.10 W/(m K).", "By the fitted force constants, the lowest optical mode at Γ is 28 cm⁻¹, moving the atoms mostly along b, with 57% of its kinetic energy on Ag, 23% on Cd and 14% on S; and the lowest mode of the waves that double the cell, at the zone-boundary point q = (1, 0, 0), is 19 cm⁻¹, moving the atoms mostly along b, with 63% of its kinetic energy on Ag, 17% on S (12% on S2) and 11% on Cd. Under 40 cm⁻¹ the fit can be off by tens of cm⁻¹, and can hide a weak instability.", "A separate calculation of its harmonic spectrum, by frozen waves, found no imaginary mode at its own wavevectors."]}, "run_times": {"this_property": ["Drawing of randomly displaced supercells: 1 s on 4 vCPUs (Intel Xeon).", "r²SCAN+rVV10 single point, 232 runs: from 6 s (18 atoms, 12 k-points) to 76 s (30 atoms, 32 k-points) on 4 vCPUs, summing to 70 min.", "r²SCAN+rVV10 single point (30 atoms, 32 k-points): 3 s on one H100 GPU.", "r²SCAN+rVV10 single point, 15 runs: from 5 s (24 atoms, 16 k-points) to 24 s (30 atoms, 12 k-points) on 16 vCPUs, summing to 2.1 min.", "r²SCAN DFPT permittivity and Born charges with their ground state (6 atoms, 243 k-points, further k-points of its own for the field's response): 4.7 min on 4 vCPUs (Intel Xeon Platinum 8488C).", "phono3py and FourPhonon, phonon Boltzmann transport with three-phonon scattering and randomly sampled four-phonon processes, after a fit of force constants to given forces (6 atoms, 2,210 three-phonon q-points): 5.2 min on 16 vCPUs (AMD EPYC).", "Together these used 6.9 vCPU-hours and 3 s of an H100."]}}